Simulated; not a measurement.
{"formula": "SrIn(BF4)F2", "space_group": "P1", "property": "refractive index and optical absorption", "method": {"name": "r²SCAN+rVV10 by independent particles, moved to HSE06's gap, without excitons, local fields, phonons or spin–orbit coupling", "program": "dft", "known_error": "In our tests on 54 crystals with direct gaps over 1.2 eV, it missed the refractive index measured below the gap by 3% on average, while Abbe numbers were about a quarter too high, and absorption near the edge was often only half the measured."}, "notes": ["Local fields would lower the index and the absorption most for light polarised perpendicular to its layers. In our tests on four layered semiconductors, that index less the one within the layers was 0.2 to 0.6 too high, so a large birefringence may be half the real one, and a small one many times too small or of the wrong sign.", "The onsets rest on HSE06's gap, which is too narrow in such halides, and leave out excitons, which lower a real edge and so take back part of that error. In our tests on five, that gap lay from 1.5 eV under the measured edge of absorption to 0.3 above it.", "Coordinates of k are in the reciprocal axes of the conventional cell.", "The remaining notes are on the crystal's structure and ground state.", "The gap of a halide in r²SCAN+rVV10 is typically 25 to 35% too narrow, by our tests."], "caution": "The crystal's structure or ground state is in some doubt; see the notes after the results.", "structure": {"cell": {"a": 4.458, "b": 4.981, "c": 7.301, "alpha": 77.49, "beta": 75.35, "gamma": 77.27}, "sites": [["Sr", "1a", 0, 0, 0], ["In", "1a", 0.6088, 0.6736, 0.6306], ["B", "1a", 0.2712, 0.3758, 0.2059], ["F", "1a", 0.1149, 0.6022, 0.296], ["F", "1a", 0.2186, 0.4452, 0.0139], ["F", "1a", 0.154, 0.1328, 0.2919], ["F", "1a", 0.5691, 0.8795, 0.9138], ["F", "1a", 0.5938, 0.3318, 0.1966], ["F", "1a", 0.9627, 0.3489, 0.7319]], "relaxed_in": "r²SCAN+rVV10", "starting_structure": "a calculated one from the Alexandria database"}, "values": {"refractive_index_at_long_wavelengths": 1.57, "electronic_permittivity": 2.48, "refractive_index_at_589_nm": 1.61, "refractive_index_at_589_nm_by_polarisation": {"at 24° from c": 1.58, "at 15° from b": 1.61, "at 20° from a": 1.64}, "birefringence_at_long_wavelengths": 0.041, "birefringence_at_589_nm": 0.059, "abbe_number": 21, "onset_of_direct_absorption_at_1_per_μm_eV": 4.48, "onset_above_band_gap_eV": 0.06, "onset_of_direct_absorption_at_10_per_μm_eV": 4.55, "direct_absorption_at_589_nm_per_μm": 0, "efficiency_of_an_ideal_solar_cell_0.5_μm_thick_by_direct_absorption_percent": 0.0}, "ground_state": {"method": "r²SCAN+rVV10", "program": "dft", "energy_above_hull_meV_per_atom": 127, "magnetic_order": "none"}, "notes_on_the_results": {"notes": ["Every transition is moved up by 0.64 eV, which makes the least direct gap 4.48 eV, as in HSE06. The band gap in HSE06 is 4.43 eV, and without phonons nothing is absorbed between the two.", "The transition across r²SCAN+rVV10's least direct gap, at the zone-boundary point k = (0.5, 0, 0), is allowed: its Kane energy 2|p|²/m is 2.06 eV, as a mean over polarisations.", "Some polarisation reaches 1 per μm at 4.48 eV, and at 5.35 eV all of them do, a spread of 0.87 eV. The first polarisation lies nearly perpendicular to the bc plane and the last at 20° from c, 70° apart.", "Up to 11 eV, the mean ε₂, smoothed by 0.1 eV, has peaks of 2.4 at 4.7 eV, 2.6 at 5.9 eV, 1.8 at 6.8 eV and 1.0 at 9.4 eV.", "The remaining notes are on the crystal's structure and ground state.", "The crystal's relaxation moved far from the starting structure."]}, "run_times": {"this_property": ["HSE06 single point with band energies (9 atoms, 40 k-points, bands at 5 k-points): 15 s on 16 vCPUs (AMD EPYC).", "r²SCAN+rVV10 single point with independent-particle optics (9 atoms, 126 k-points, 71 bands, k·p interpolation between the k-points): 49 s on 4 vCPUs (AMD EPYC).", "r²SCAN+rVV10 single point with independent-particle optics (9 atoms, 126 k-points, 1 k-point for the optics, 23 empty bands): 33 s on 4 vCPUs (AMD EPYC).", "Together these used 9.5 vCPU-minutes."]}}